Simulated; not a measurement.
{"formula": "SrSnSe3", "space_group": "Pnma", "property": "refractive index and optical absorption", "method": {"name": "r²SCAN+rVV10 by independent particles, moved to HSE06's gap, without excitons, local fields, phonons or spin–orbit coupling", "program": "dft", "known_error": "In our tests on 54 crystals with direct gaps over 1.2 eV, it missed the refractive index measured below the gap by 3% on average, while Abbe numbers were about a quarter too high, and absorption near the edge was often only half the measured."}, "notes": ["Coordinates of k are in the reciprocal axes of the conventional cell."], "caution": "The crystal's structure or ground state is in some doubt; see the notes after the results.", "values": {"refractive_index_at_long_wavelengths": 3.19, "electronic_permittivity": 10.1, "refractive_index_at_589_nm": 3.63, "refractive_index_at_589_nm_by_polarisation": {"along a": 3.58, "along b": 3.89, "along c": 3.42}, "birefringence_at_long_wavelengths": 0.329, "birefringence_at_589_nm": 0.471, "abbe_number": null, "onset_of_direct_absorption_at_1_per_μm_eV": 1.21, "onset_above_band_gap_eV": 0.54, "onset_of_direct_absorption_at_10_per_μm_eV": 1.44, "direct_absorption_at_589_nm_per_μm": 14, "efficiency_of_an_ideal_solar_cell_0.5_μm_thick_by_direct_absorption_percent": 14.5}, "structure": {"cell": {"a": 8.562, "b": 4.06, "c": 14.845}, "sites": [["Sr", "4c", 0.0824, 0.25, 0.1768], ["Sn", "4c", 0.3275, 0.25, 0.9397], ["Se", "4c", 0.1958, 0.25, 0.7816], ["Se", "4c", 0.3545, 0.25, 0.503], ["Se", "4c", 0.4697, 0.25, 0.1075]], "relaxed_in": "r²SCAN+rVV10", "starting_structure": "a guess, made by putting other elements into another crystal's structure, and relaxing or resizing it with learned potentials"}, "ground_state": {"method": "r²SCAN+rVV10", "program": "dft", "energy_above_hull_meV_per_atom": 2, "magnetic_order": "none"}, "notes_on_the_results": {"notes": ["Every transition is moved up by 0.41 eV, which makes the least direct gap 1.10 eV, as in HSE06. The band gap in HSE06 is 0.67 eV, and without phonons nothing is absorbed between the two.", "The transition across r²SCAN+rVV10's least direct gap, at a point near k = (0.18, 0, 0), is weak: its Kane energy 2|p|²/m is 0.12 eV, as a mean over polarisations (0.00 along a, 0.35 along b and 0.00 along c). The first transition at that point whose mean Kane energy is 1 eV or more lies 1.33 eV higher.", "Some polarisation reaches 1 per μm at 1.15 eV, and at 1.32 eV all of them do, a spread of 0.16 eV. By axis, it is first reached at 1.24 eV along a, 1.15 eV along b and 1.17 eV along c.", "Up to 8 eV, the mean ε₂, smoothed by 0.1 eV, has peaks of 10 at 2.5 eV and 14 at 5.7 eV.", "Light of 589 nm lies above the direct gap, so the index there is the real part of a complex one, which we haven't tested and which can change fast with the wavelength. The mean index doesn't rise from 656 nm to 486, where it is 3.44 and 3.31, so it has no Abbe number.", "Sunlight (AM1.5G) offers 61.1 mA/cm² above the band gap of 0.67 eV, of which a film 500 nm thick on a mirror, with no reflection at its front, absorbs 40.6 by direct transitions. With only the radiative loss of a perfect absorber with that gap, a film's efficiency would be 14.5%. With so indirect a gap a real film also absorbs with a phonon's help, as silicon does, and could be far more efficient.", "The onsets share the error of HSE06's gap. In our tests on 27 semiconductors to which it gave under 1 eV, HSE06 missed the measured gap by 0.2 eV on average.", "The remaining notes are on the crystal's structure and ground state.", "In r²SCAN+rVV10, a gap as narrow as this crystal's is often half the real one, or less."]}, "run_times": {"this_property": ["HSE06 single point with band energies (20 atoms, 32 k-points, bands at 8 k-points): 51 s on 32 vCPUs (AMD EPYC).", "r²SCAN+rVV10 single point with independent-particle optics (20 atoms, 72 k-points, 258 bands, k·p interpolation between the k-points): 62 s on 16 vCPUs (AMD EPYC).", "r²SCAN+rVV10 single point with independent-particle optics (20 atoms, 72 k-points, 1 k-point for the optics, 51 empty bands): 28 s on 16 vCPUs (AMD EPYC).", "Together these used 51 vCPU-minutes."]}}